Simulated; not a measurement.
{"property": "core-level binding energies and their shifts (XPS)", "surface": "β-Si₃N₄(0001) with 6.0 NH₂ and 6.0 NH per nm²", "species": "EtCOOH (propionic acid), adsorbed whole. No atom of it is within bonding distance of the surface. It donates 1 hydrogen bond and accepts 2 hydrogen bonds.", "structure_from": "r²SCAN+rVV10 in our DFT code relaxed it, after a search with a learned potential. It's the lowest structure found in which the adsorbate stays whole, and its reactions, which may lead lower, weren't searched for. In that functional it lies at -0.78 eV from the clean slab and the free adsorbate.", "series": ["Core levels after adsorption of the carboxylic acids, RCOOH, on β-Si₃N₄(0001) with 6.0 NH₂ and 6.0 NH per nm², changing the group R", "Core levels after adsorption of ethyl compounds, EtX, on β-Si₃N₄(0001) with 6.0 NH₂ and 6.0 NH per nm², changing the head group X", "Core levels after adsorption of EtCOOH on the metals, nitrides and oxides that meet in selective deposition, changing the surface"], "slab": "The slab was cut from the bulk crystal, with five atomic planes. Its lowest layers are held at the bulk's places, and their cut bonds are capped with H. Its top was annealed with the learned potential PET-MAD-S 1.6, and r²SCAN+rVV10 then chose among several forms. Here its cell has 45 Si, 69 N, 51 H, 3 C and 2 O in all, on 1.50 nm², which makes 0.67 of the added species per nm². The crystal's own narrow channels run straight through the slab, to its held back.", "definition": "A binding energy is the energy that takes one electron out of that atom's core shell, with the other electrons relaxed and the nuclei held, as in the main line of an X-ray photoelectron spectrum (XPS). It counts from the clean face's vacuum level, with the substrate's own lines held where they are on the clean face, as spectra are aligned in practice. A measured spectrum counts from the sample's Fermi level, and so lies several eV lower, so it's the distances between the lines here, the substrate's included, that compare with one. A shift is this line less the other, so that a positive one is a higher binding energy. Its initial-state part is the change in the depth of the shell's Kohn–Sham level without a hole, and its final-state part is the rest, which is negative where the hole is better screened. Satellites, multiplets and vibrations are left out.", "method": "Plane-wave PAW DFT in VASP 6.6.1, in r²SCAN, HSE06 and PBEsol, all on that one structure, with a cutoff of 450 eV, real-space projectors, Gaussian smearing of 0.05 eV, the Γ point, and the Coulomb kernel cut off across the vacuum. The PAW files are Si_GW, N_GW, H, C and O. Each energy is the difference of two self-consistent total energies, with and without the hole (ΔSCF). The hole is spherical and has no spin, and the rest of the core is frozen. The runs have no spin. The electron leaves the slab. Our own classical correction turns the thin slab, with a hole in every cell, into a thick solid with one hole. It treats the hole as a charge in a layered dielectric (after Komsa and Pasquarello, Phys. Rev. Lett. 110, 095505, 2013), whose permittivity is the slab's own answer to a field in r²SCAN. With a hole the bands' fillings are held, with few or no empty bands, so VASP's warnings of too few bands and of their order are expected. The energy is minimised until a step gains under 3 meV, or for at most 16 steps (twice, if those still gain over 30), in PBEsol from the ground state's orbitals, and then in each other functional from the last one's. That aims at the state which grows out of the ground state, though where the hole pulls an empty level down, electrons can drift into it. Charges are Bader's, from critic2, and count the hole's own. They're only a rough guide to a shift, since a hole makes its atom's basin swell, and the border between two atoms of one element moves easily. So a species' gain of Bader electrons overstates what the hole draws from the slab, most of all where its atom is bonded to the surface. A bond here is a distance within about 0.4 Å of the sum of two covalent radii.", "scale": "The calculation gives only differences, so each functional is made to match one measured line of each element, which no shift depends on: O 1s at 539.9 eV in H2O gas (as given by Ozaki et al., 2016); C 1s at 290.84 eV in CH4 gas (as given by Wang and Chong, 2025); N 1s at 405.52 eV in NH3 gas (as given by Jana and Herbert, 2023); Si 2p3/2 at 107.1 eV in SiH4 gas (our estimate from the 107.3 eV that Ozaki et al., 2016 give for Si 2p, which we take for the doublet's centre).", "known_errors": "Our lab check was on OH, water and small molecules on oxides, half of them on TiO₂. r²SCAN missed 14 measured shifts between two lines of one element in one sample by 0.30 eV on average, or 11% of their mean size (HSE06 by 0.31 eV and PBEsol by 0.29 eV), and by 1.1 at most, and had the right sign in 14 of the 14 of 0.2 eV or more. It missed 4 distances between lines of unlike elements by 0.34 eV on average, or 0.16% (HSE06 by 0.26 eV and PBEsol by 0.53 eV), and by 0.5 at most. That met our own marks. It had no case like this one, with such a species on this sort of substrate, so these values' errors may be larger. On the molecules by which we chose the PAW files, r²SCAN's shifts differed on average from those of all-electron PySCF, whose whole core relaxes, by 0.03 eV for O (2%; 8 molecules; 0.05 eV in the final-state part alone), 0.05 eV for C (1%; 10 molecules; 0.03 eV in the final-state part alone), 0.04 eV for N (1%; 8 molecules; 0.02 eV in the final-state part alone) and 0.18 eV for Si (7%; 6 molecules; 0.11 eV in the final-state part alone). In tests on a few insulators and semiconductors, a line moved by 0.03 eV on average and 0.16 at most with the holes twice as far apart, at the same coverage (21 holes, in PBEsol); by 0.03 eV on average and 0.10 at most with a thicker slab (9 holes, in PBEsol); by 0.01 eV on average and 0.08 at most with a finer k-mesh (15 holes, in PBEsol); by 0.03 eV on average and 0.13 at most with a cutoff of 600 eV and exact projectors (9 holes, in r²SCAN). Between our thin slabs of one compound, the distance of the substrate's own lines from each other varies by up to about 0.4 eV (0.7 in SrTiO₃). No shift of a surface species from a free molecule was checked against measurements, and such a one also has the error of the face's vacuum level. The lines are for this coverage, and include the field of the species in the other cells. In three PBEsol tests outside metals, a quarter of the coverage moved a line by 0.14 to 0.37 eV, or 14 to 27% of the species' change to the vacuum level. A line also depends on its structure: bonds 0.02 Å shorter moved one molecule's Hf 4f by 0.22 eV.", "substrate": {"about": "Its own lines are of a hole on one atom near the clean slab's middle, which is only 4 Å under its outermost atoms, moved by their initial-state shifts to the mean of that element's atoms there.", "binding_energy_eV": {"Si 2p3/2": {"r²SCAN": 104.67, "HSE06": 104.68, "PBEsol": 104.55}, "N 1s": {"r²SCAN": 400.42, "HSE06": 400.44, "PBEsol": 400.55}}, "standard_deviation_of_those_atoms'_levels_in_r²SCAN_eV": {"Si": 0.05, "N": 0.1}, "electronic_permittivity_in_the_slab's_middle_in_r²SCAN": 4.1, "change_of_the_vacuum_level_from_the_clean_face's_in_r²SCAN_eV": 0.4}, "lines": [{"line": "O 1s", "atom": "O1", "which_is": "O in EtCOOH (which has no bond to the surface), bonded to H and C", "atoms_like_it_with_itself": 1, "bond_lengths_ang": {"H": [1.05], "C": [1.32]}, "hydrogen_bonds": ["accepted from N, 2.29 Å from the H", "donated to N, 1.57 Å from the H"], "height_over_the_clean_face's_outermost_heavy_atom_ang": 1.9, "binding_energy_eV": {"r²SCAN": 536.69, "HSE06": 536.68, "PBEsol": 536.68}, "shifts": [{"from": "free EtCOOH's O bonded to H and C", "eV": {"r²SCAN": -3.31, "HSE06": -3.34, "PBEsol": -3.32}, "initial-state_part_in_r²SCAN_eV": -1.66, "final-state_part_in_r²SCAN_eV": -1.65}], "in_r²SCAN": {"bader_charge_without_and_with_the_hole_e": [-1.25, -0.73], "species'_gain_of_bader_electrons_with_the_hole": 0.15, "correction_for_the_hole's_images_already_included_eV": 2.39}}, {"line": "C 1s", "atom": "C2", "which_is": "C in EtCOOH (which has no bond to the surface), bonded to 2 O and C", "atoms_like_it_with_itself": 1, "bond_lengths_ang": {"O": [1.22, 1.32], "C": [1.51]}, "height_over_the_clean_face's_outermost_heavy_atom_ang": 2.4, "rerun": "So r²SCAN and HSE06 were run again from r²SCAN's own ground state, which stops sooner, with less of that transfer, and those are the values here. Where a transfer is real, the first value may be the better one. PBEsol's correction for the images takes the new dipole too. At first r²SCAN gave 292.38 eV.", "doubt": "Its energy was slow to settle, probably as electrons drifted into a level that the hole pulls down. So every functional's value may include some or all of that transfer, and a measured line may be split, or lie higher. ", "binding_energy_eV": {"r²SCAN": 292.69, "HSE06": 292.92, "PBEsol": 292.54}, "shifts": [{"from": "free EtCOOH's C bonded to 2 O and C", "eV": {"r²SCAN": -2.28, "HSE06": -2.27, "PBEsol": -2.34}, "initial-state_part_in_r²SCAN_eV": -1.03, "final-state_part_in_r²SCAN_eV": -1.25}], "in_r²SCAN": {"bader_charge_without_and_with_the_hole_e": [1.64, 0.48], "species'_gain_of_bader_electrons_with_the_hole": 0.15, "correction_for_the_hole's_images_already_included_eV": 2.46}}, {"line": "O 1s", "atom": "O3", "which_is": "O in EtCOOH (which has no bond to the surface), bonded to C", "atoms_like_it_with_itself": 1, "bond_lengths_ang": {"C": [1.22]}, "hydrogen_bonds": ["accepted from N, 2.18 Å from the H"], "height_over_the_clean_face's_outermost_heavy_atom_ang": 2.3, "binding_energy_eV": {"r²SCAN": 535.68, "HSE06": 535.67, "PBEsol": 535.72}, "shifts": [{"from": "free EtCOOH's O bonded to C", "eV": {"r²SCAN": -2.38, "HSE06": -2.39, "PBEsol": -2.41}, "initial-state_part_in_r²SCAN_eV": -1.14, "final-state_part_in_r²SCAN_eV": -1.24}], "in_r²SCAN": {"bader_charge_without_and_with_the_hole_e": [-1.24, -0.69], "species'_gain_of_bader_electrons_with_the_hole": 0.11, "correction_for_the_hole's_images_already_included_eV": 2.46}}, {"line": "C 1s", "atom": "C4", "which_is": "C in EtCOOH (which has no bond to the surface), bonded to 3 H and C", "atoms_like_it_with_itself": 1, "bond_lengths_ang": {"H": [1.09, 1.09, 1.09], "C": [1.52]}, "height_over_the_clean_face's_outermost_heavy_atom_ang": 2.8, "binding_energy_eV": {"r²SCAN": 289.21, "HSE06": 289.25, "PBEsol": 289.18}, "shifts": [{"from": "free EtCOOH's C bonded to 3 H and C", "eV": {"r²SCAN": -1.72, "HSE06": -1.71, "PBEsol": -1.77}, "initial-state_part_in_r²SCAN_eV": -0.7, "final-state_part_in_r²SCAN_eV": -1.02}], "in_r²SCAN": {"bader_charge_without_and_with_the_hole_e": [0.03, -1.1], "species'_gain_of_bader_electrons_with_the_hole": 0.07, "correction_for_the_hole's_images_already_included_eV": 2.54}}, {"line": "C 1s", "atom": "C5", "which_is": "C in EtCOOH (which has no bond to the surface), bonded to 2 H and 2 C", "atoms_like_it_with_itself": 1, "bond_lengths_ang": {"H": [1.09, 1.1], "C": [1.51, 1.52]}, "height_over_the_clean_face's_outermost_heavy_atom_ang": 3.3, "binding_energy_eV": {"r²SCAN": 289.57, "HSE06": 289.62, "PBEsol": 289.56}, "shifts": [{"from": "free EtCOOH's C bonded to 2 H and 2 C", "eV": {"r²SCAN": -1.86, "HSE06": -1.85, "PBEsol": -1.9}, "initial-state_part_in_r²SCAN_eV": -0.93, "final-state_part_in_r²SCAN_eV": -0.93}], "in_r²SCAN": {"bader_charge_without_and_with_the_hole_e": [0.0, -1.07], "species'_gain_of_bader_electrons_with_the_hole": 0.07, "correction_for_the_hole's_images_already_included_eV": 2.59}}], "agreement_of_the_functionals": {"shifts_whose_sign_they_agree_on": 5, "shifts_whose_sign_they_disagree_on": 0, "their_mean_span": "0.04 eV, or 2% of the shifts' mean size"}, "structure": {"about": "In Å, with z along the outward normal. The atoms with lines are numbered, and the rest of the species and the slab's nearest atoms follow.", "cell_ang": [[13.158, 0.0, 0.0], [-6.579, 11.395, 0.0], [0.0, 0.0, 23.0]], "atoms": ["O1 0.00 0.00 0.00", "C2 -1.17 -0.22 0.57", "O3 -2.14 0.51 0.43", "C4 -0.35 -2.62 0.91", "C5 -1.20 -1.46 1.43", "H -0.47 -3.50 1.54", "H -0.64 -2.88 -0.11", "H 0.70 -2.35 0.89", "H -2.25 -1.75 1.54", "H -0.86 -1.16 2.43", "H -0.11 0.78 -0.69", "N -0.32 1.86 -1.81", "H -1.01 2.42 -1.32", "H 0.54 2.39 -1.93", "H -2.81 -0.96 -1.03", "H 1.31 -0.95 -1.62", "H 2.48 -1.98 -1.03", "Si -0.87 1.10 -3.29", "H -0.56 -1.08 -2.64", "H -4.08 1.82 -1.01", "H -3.03 -2.47 -1.73", "N -0.18 -0.45 -3.35", "N -2.69 -1.53 -1.86", "H -1.83 -4.01 -2.67", "N 1.99 -1.66 -1.86", "H -0.86 -5.89 -1.01", "H 0.55 -5.35 -1.72", "N -0.42 -5.57 -1.87", "H 1.34 -3.61 -2.68", "N -2.56 0.89 -3.14"]}, "run_times": ["the ground state of a slab in VASP, in PBEsol and then r²SCAN and then HSE06, with its answer to a field (170 atoms): 1,451 s on 16 vCPUs (Intel Xeon).", "a core hole of a slab in VASP, in PBEsol and then r²SCAN and then HSE06, 5 runs (170 atoms): 855 to 1,645 s each on 16 vCPUs (AMD EPYC, Intel Xeon).", "a core hole of a slab in VASP, in r²SCAN and then HSE06 (170 atoms): 1,940 s on 16 vCPUs (AMD EPYC)."]}